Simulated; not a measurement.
{"formula": "C13H9FN4O4", "space_group": "P-1", "property": "spin–orbit splittings at the band edges", "method": {"name": "r²SCAN with spin–orbit coupling", "program": "dft", "known_error": "In our tests on 11 semiconductors with no atom heavier than tellurium, r²SCAN's split-off energies were typically 5% under the measured ones (in Carrier and Wei, arXiv:cond-mat/0403409), while its gaps are usually too narrow, and its spin splittings have had only one test against measurement (Sakano et al., arXiv:1205.3005)."}, "notes": ["The bands, and so the gap, were made self-consistent with spin–orbit coupling, with no atom moved.", "The crystal has an inversion, which with time reversal keeps every level twofold, so no band's spins are split.", "Coordinates of k are in the reciprocal axes of the conventional cell."], "caution": "The crystal's structure or ground state is in some doubt; see the notes after the results.", "values": {"r²SCAN_gap_without_the_coupling_eV": 1.71, "r²SCAN_gap_with_the_coupling_eV": 1.71, "valence_top_at": "zone-boundary point k = (0.5, 0.5, 0)", "conduction_bottom_at": "zone-boundary point k = (0.5, 0.5, 0)", "valence_spin_splitting_meV": 0, "valence_spin_splitting_coefficient_α_eV_Å": 0, "conduction_spin_splitting_meV": 0, "conduction_spin_splitting_coefficient_α_eV_Å": 0}, "structure": {"cell": {"a": 7.025, "b": 8.008, "c": 11.445, "alpha": 86.27, "beta": 79.35, "gamma": 71.89}, "sites": [["C", "2i", 0.0125, 0.2461, 0.2401], ["C", "2i", 0.0098, 0.6966, 0.155], ["C", "2i", 0.0144, 0.6491, 0.6624], ["C", "2i", 0.033, 0.2088, 0.7377], ["C", "2i", 0.1383, 0.2912, 0.9102], ["C", "2i", 0.1484, 0.7362, 0.8202], ["C", "2i", 0.203, 0.528, 0.6278], ["C", "2i", 0.2341, 0.0922, 0.7055], ["C", "2i", 0.3362, 0.1807, 0.8732], ["C", "2i", 0.3354, 0.614, 0.7835], ["C", "2i", 0.3679, 0.5059, 0.6854], ["C", "2i", 0.3833, 0.0788, 0.7734], ["C", "2i", 0.4373, 0.6244, 0.3537], ["H", "2i", 0.108, 0.3409, 0.3853], ["H", "2i", 0.0854, 0.8367, 0.4042], ["H", "2i", 0.1056, 0.3646, 0.9913], ["H", "2i", 0.1282, 0.8187, 0.8958], ["H", "2i", 0.1588, 0.1511, 0.2103], ["H", "2i", 0.163, 0.6122, 0.127], ["H", "2i", 0.4159, 0.6994, 0.4341], ["H", "2i", 0.4603, 0.6011, 0.8297], ["H", "2i", 0.4655, 1.0089, 0.255], ["O", "2i", 0.1737, 0.0053, 0.5318], ["O", "2i", 0.3366, 0.9257, 0.0888], ["O", "2i", 0.448, 0.286, 0.02], ["O", "2i", 0.4624, 0.8719, 0.5867], ["N", "2i", 0.1153, 0.7665, 0.328], ["N", "2i", 0.2947, 0.9832, 0.6022], ["N", "2i", 0.2973, 0.6475, 0.2905], ["N", "2i", 0.4924, 0.1798, 0.9389], ["F", "2i", 0.2281, 0.4234, 0.5345]], "relaxed_in": "r²SCAN+rVV10", "starting_structure": "a measured one from the Crystallography Open Database"}, "ground_state": {"method": "r²SCAN+rVV10", "program": "dft", "energy_above_hull_meV_per_atom": 477, "magnetic_order": "none"}, "notes_on_the_results": {"notes": ["Without the coupling, neither edge is a threefold level that lies clear of the other bands, so no split-off energy is given.", "The remaining notes are on the crystal's structure and ground state.", "Its volume ends 6% smaller than in the measured structure from which it began. The calculation leaves out thermal and zero-point expansion.", "In our tests on crystals of molecules, so narrow a gap in r²SCAN+rVV10 was typically 25 to 40% narrower than HSE06's, which may itself be too narrow."]}, "run_times": {"this_property": ["r²SCAN single point, 2 runs (62 atoms): 8 s (18 k-points) and 13 s (80 k-points) on 16 vCPUs.", "r²SCAN single point with band energies, 3 runs (62 atoms, 18 k-points): from 15 s (bands at 24 k-points) to 1.7 min (bands at 95 k-points) on 16 vCPUs (Intel Xeon), summing to 2.4 min.", "r²SCAN+SOC single point with band energies (62 atoms, 18 k-points, with a search for the band edges over many further k-points): 38 s on 16 vCPUs (Intel Xeon).", "Together these used 54 vCPU-minutes."]}}